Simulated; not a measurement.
{"formula": "BaMo2O5(SeO3)2", "space_group": "Cmc2_1", "property": "second-order optical susceptibility", "method": {"name": "r²SCAN perturbation theory to third order, for the electrons at low frequency with the ions held", "program": "The DFT code, with our own scripts for the figures over directions", "known_error": "In our tests on 17 crystals with gaps over 1.5 eV in r²SCAN, a main entry was typically 15% from the one measured with infrared light and at worst 3 times it, in NaNO₂, and small entries were far rougher."}, "notes": ["The response has local fields but no excitons, and keeps r²SCAN's own gap, which is about 2.8 eV on its k-mesh, though a mesh can miss the band edges.", "d is half of χ⁽²⁾, in Voigt's notation with x, y and z along a, b and c. Symmetry, and Kleinman's at low frequency, gives the entries that aren't listed, and all change sign in the inverted crystal.", "A powder's d is Kurtz and Perry's root mean square over orientations, which ignores phase matching. The largest d is a size, without its sign.", "Miller's ratio is the powder's d over the cube of the mean linear susceptibility.", "The remaining notes are on the crystal's structure and ground state.", "The gap in r²SCAN is typically 20 to 30% too narrow, by our tests."], "structure": {"cell": {"a": 15.847, "b": 7.99, "c": 7.847}, "sites": [["Ba", "4a", 0, 0.2281, 0], ["Mo", "8b", 0.1082, 0.2661, 0.4886], ["Se", "8b", 0.2087, 0.0849, 0.1384], ["O", "4a", 0, 0.184, 0.4106], ["O", "8b", 0.0897, 0.2422, 0.7026], ["O", "8b", 0.0915, 0.4757, 0.4582], ["O", "8b", 0.1409, 0.2263, 0.2258], ["O", "8b", 0.1424, 0.0066, 0.9886], ["O", "8b", 0.2354, 0.2784, 0.5095]], "relaxed_in": "r²SCAN", "starting_structure": "a calculated one from the Materials Project"}, "values": {"powder_d_pm_per_V": 4.56, "largest_d_with_pump_and_harmonic_polarised_alike_pm_per_V": 10.7, "light_polarised_for_that_d": "along c", "d_pm_per_V": {"d33": -10.7, "d32": 0.82, "d31": -0.64}, "refractive_indices_for_light_polarised": {"along a": 2.042, "along b": 1.847, "along c": 1.897}, "miller_ratio_pm_per_V": 0.225}, "ground_state": {"method": "r²SCAN", "program": "dft", "energy_above_hull_meV_per_atom": 0, "magnetic_order": "none"}, "run_times": {"this_property": ["r²SCAN DFPT Raman tensors and χ⁽²⁾ with their ground state (32 atoms, 3×3×3 k-mesh, further k-points of its own for the field's response): 2.2 min on 16 vCPUs (AMD EPYC)."]}}